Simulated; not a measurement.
{"formula": "CdGaSbSe", "space_group": "R3m", "property": "point defect", "of": {"defect": "Li on Cd's site"}, "method": {"name": "HSE06 supercell at one k-point, with the atoms held where r²SCAN+rVV10 left them after a search in PBEsol, and corrected for its size", "program": "VASP 6.6.1, with our DFT code for the band gap and the permittivities, and pydefect 0.10.1 for the correction"}, "notes": ["Charges from +1 to −1 were calculated, in a supercell of 48 atoms whose images lie 11.4 Å apart. There, at one mean-value k-point, away from Γ, VASP relaxed eight defect structures with PBEsol, and then, with r²SCAN+rVV10, the best at each charge that the defect held. A relaxation stops, often at its first step in the second functional, once it is predicted to gain under 4 meV more in the first or 8 meV in the second, and that gain is counted. One that runs out of steps may have up to 50 meV left. The size correction (after Kumagai and Oba) uses a static permittivity of 12.5 to 12.9 by axis.", "Only the nearest neighbours are listed, so longer bonds may be left out.", "A shallow level's depth isn't the hybrid's own, since the model takes its mass and permittivity from the study in r²SCAN.", "The remaining notes are on the crystal's structure and ground state.", "Without spin–orbit coupling, a narrow gap in r²SCAN+rVV10 of a compound of Sb, Te, Hg or Tl can be too wide as well as too narrow.", "With spin–orbit coupling a gap in r²SCAN+rVV10 is usually too narrow, so it needn't be nearer the real one than the gap without."], "caution": "Some of these results are doubtful; see the notes after them.", "values": {"host_band_gap_eV": 0.97, "stable_charges": [0, -1], "transition_levels": [{"charges": "0/-1", "above_valence_band_eV": 0.03, "below_conduction_band_eV": 0.94, "kind": "shallow acceptor"}]}, "structure": {"cell": {"a": 4.305, "c": 21.238}, "sites": [["Cd", "3a", 0, 0, 0], ["Ga", "3a", 0, 0, 0.4956], ["Sb", "3a", 0, 0, 0.8692], ["Se", "3a", 0, 0, 0.3799]], "relaxed_in": "r²SCAN+rVV10", "starting_structure": "a guess, made by putting other elements into a structure that a learned potential had relaxed, and scaling its cell"}, "ground_state": {"method": "r²SCAN+rVV10", "program": "our DFT code", "energy_above_hull_meV_per_atom": 13, "magnetic_order": "none"}, "notes_on_the_results": {"notes": ["VASP then ran HSE06 on two of the defect's structures and on the perfect cell, with the atoms held. Those are the states that were stable in r²SCAN or might become so, and the hybrid hasn't tested any other charge. The valence-band top is the perfect cell's highest level, moved by r²SCAN's step from its k-point to the true top, and the gap of 1.0 eV is HSE06's by our DFT code. These values leave out spin–orbit coupling, which narrows the ground state's gap by 0.20 eV.", "As the Fermi level rises through the gap, the defect's charge goes from 0 to −1. (0/−1) is shallow: no deeper state of its hole was found, and a hydrogen-like model with a calculated band mass of 0.31 free-electron masses binds it by roughly 0.026 eV. No positive state was found to be stable in the gap.", "Counting from the valence-band top, the study from r²SCAN+rVV10's energies, in the same gap, has (0/−1) shallow, about 0.026 eV from the valence-band top by a hydrogen-like model.", "At a charge of −1, it has 3 Se at 2.53 Å and 1 Sb at 2.80 Å, where Cd had 3 Se at 2.68 Å and 1 Sb at 2.78 Å.", "In HSE06 some of the charge is in a band at a charge of 0, so that state is left out.", "These further numbers aren't settled. A state at a charge of 0 isn't counted, since some of the charge is in a band. If it is counted, then by HSE06's own states, at 0 and −1, (0/−1) lies 0.06 eV inside the valence band. The energy of so spread a hole depends on the cell. At its one k-point, the perfect crystal's highest filled level lies 0.35 eV below the valence-band top, and the hole gains up to 0.10 eV by exchange with itself."], "on_the_method": {"known_error": "Only two deep acceptors' levels were checked, which were 0.06 and 0.13 eV deeper than measured."}}, "run_times": {"this_property": ["Our DFT code, r²SCAN single point, 2 runs (4 atoms): 6 s (108 k-points) and 8 s (392 k-points) on 4 vCPUs (AMD EPYC).", "Our DFT code, r²SCAN single point with band energies, 4 runs (4 atoms, 196 k-points): from 7 s (bands at 21 k-points) to 24 s (bands at 150 k-points) on 4 vCPUs (AMD EPYC), summing to 47 s.", "Our DFT code, HSE06 single point with band energies (4 atoms, 196 k-points, bands at 3 k-points): 65 s on 16 vCPUs (AMD EPYC).", "Our DFT code, r²SCAN single point with band energies (4 atoms, 196 k-points, bands at 4 k-points): 8 s on 4 vCPUs (AMD EPYC).", "Our DFT code, r²SCAN DFPT Γ-point phonons, permittivity and Born charges with their ground state (4 atoms, 392 k-points, further k-points of its own for the field's response): 49 s on 16 vCPUs (AMD EPYC).", "pydefect, finite-size charge corrections, 8 runs: 2 to 3 s each on 4 vCPUs, summing to 19 s.", "Its runs, timed or not, include those on the perfect crystal, and the semilocal search for the defect's structures."]}}